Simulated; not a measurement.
{"formula": "La2Pt3AuZn4", "space_group": "P-4m2", "property": "Bader charges", "method": {"name": "r²SCAN, with Bader's analysis of the density", "program": "our DFT code", "known_error": "In our tests on over 100 crystals, our DFT code's and VASP's mean charges of an element differed by 0.01 e in the median, and by about 0.3 e at most, in perchlorates, where our DFT code's match a calculation with all the electrons."}, "notes": ["Sites are numbered by element in the order of the structure's list, and are given only where an element's atoms differ by 0.05 e or more.", "A Bader charge is not an oxidation state: in a salt it's usually smaller, and in an alloy it also counts how the atoms share the space.", "Our own script averages the atoms' charges, and gives any maximum of the density on a bond between two like atoms of a non-metal or metalloid to those atoms.", "Electrons between the atoms, as in an electride, count as an atom's unless the density has a maximum there.", "The values leave out spin–orbit coupling."], "values": {"mean_charges_e": {"La": 1.68, "Pt": -1.26, "Au": -0.75, "Zn": 0.29}, "charges_of_unlike_sites_e": {"Pt1": -0.97, "Pt2": -1.41}, "mean_basin_volumes_Å3": {"La": 21.6, "Pt": 25.1, "Au": 22.4, "Zn": 13.7}}, "structure": {"cell": {"a": 4.29, "c": 10.639}, "sites": [["La", "2g", 0, 0.5, 0.2504], ["Pt", "1a", 0, 0, 0], ["Pt", "2g", 0, 0.5, 0.6337], ["Au", "1b", 0.5, 0.5, 0], ["Zn", "1c", 0.5, 0.5, 0.5], ["Zn", "1d", 0, 0, 0.5], ["Zn", "2g", 0, 0.5, 0.869]], "relaxed_in": "r²SCAN", "starting_structure": "a calculated one from the Alexandria database"}, "ground_state": {"method": "r²SCAN", "program": "our DFT code", "energy_above_hull_meV_per_atom": 38, "magnetic_order": "none"}, "run_times": {"this_property": ["Our DFT code, r²SCAN single point with Bader charges (10 atoms, 432 k-points): 49 s on 4 vCPUs (AMD EPYC)."]}}